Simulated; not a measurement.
{"formula": "CaGa", "space_group": "Pnma", "property": "relaxed structure and formation energy", "method": {"name": "r²SCAN", "program": "dft", "known_error": "On alloys and other crystals with few anions or none in our tests, it missed measured formation enthalpies by 0.05 eV per atom and volumes by 1.5% on average. Its competing phases and elements may have used any of our builds. Put on one zero, their energies agreed within 0.13 meV per atom in nine of ten, but about one magnetic run in fifty ended in another state."}, "notes": ["A learned potential took the relaxation's first steps, and DFT finished it. No distortion of lower symmetry was looked for, except any that an order of spins or orbitals brings, so the crystal may be unstable against one.", "The hull is built from a list of measured and predicted phases of these elements, in the same method. Most of those were relaxed by a learned potential and then loosely by DFT, which in a few left the potential's cell as it was.", "The states at the Fermi level are averaged over about 0.1 eV.", "A label such as Ca1 counts that element's sites, in the structure's order.", "The formation energy is relative to fcc Ca and α-Ga."], "structure": {"cell": {"a": 16.302, "b": 4.29, "c": 6.017}, "sites": [["Ca", "4c", 0.035, 0.25, 0.2517], ["Ca", "4c", 0.2868, 0.25, 0.5086], ["Ga", "4c", 0.1124, 0.25, 0.7415], ["Ga", "4c", 0.3596, 0.25, 1.0161]], "relaxed_in": "r²SCAN", "before_relaxation": {"source": "a calculated one from the Open Quantum Materials Database", "space_group": "Pnma", "cell": {"a": 15.798, "b": 4.378, "c": 6.069}, "sites": [["Ca", "4c", 0.0359, 0.25, 0.2449], ["Ca", "4c", 0.2868, 0.25, 0.4914], ["Ga", "4c", 0.1097, 0.25, 0.739], ["Ga", "4c", 0.3588, 0.25, 0.9979]]}}, "values": {"formation_energy_eV_per_atom": -0.532, "energy_above_hull_meV_per_atom": 1, "cohesive_energy_eV_per_atom": 2.99, "band_gap_eV": 0.0, "states_at_fermi_level_per_eV_per_atom": 0.59, "unenhanced_sommerfeld_coefficient_mJ_per_K2_per_mol_of_atoms": 1.4, "density_g_per_cm3": 3.47, "volume_Å3_per_atom": 26.3, "magnetic_order": "none", "dimensions_of_bonding": 3, "is_polar": false, "nearest_neighbours_Å": {"Ga–Ga": 2.58, "Ca–Ga": 3.14}, "neighbours": {"Ca1": "7 Ga at 3.18 to 3.32 Å and 6 Ca (2 at 3.85, 2 at 3.88 and 2 at 3.90 Å)", "Ca2": "7 Ga at 3.14 to 3.28 Å and 6 Ca (4 at 3.89 and 2 at 3.90 Å)", "Ga1": "2 Ga at 2.58 Å (113° apart) and 7 Ca at 3.14 to 3.32 Å", "Ga2": "2 Ga at 2.58 Å (113° apart) and 7 Ca at 3.18 to 3.28 Å"}, "lowest_mixture_of_other_formulas": [{"formula": "Ca8Ga7", "space_group": "P2_13", "share_of_atoms": 0.789, "formation_energy_eV_per_atom": -0.519, "structure_is_by_analogy": true}, {"formula": "Ca3Ga5", "space_group": "Cmcm", "share_of_atoms": 0.21, "formation_energy_eV_per_atom": -0.588, "structure_is_from": "the Materials Project"}], "energy_above_that_mixture_meV_per_atom": 1}, "notes_on_the_results": {"notes": ["Another structure of this formula, one from the Materials Project in space group Cmcm, lies 3 meV per atom below the crystal, which counts as a tie, and has nearly the same volume.", "No lower state came from starting with parallel or opposed spins."]}, "run_times": {"relaxation_and_ground_state": ["The learned potential PET-MAD, first guess at the structure, which DFT may not use (16 atoms): 10 s on 4 vCPUs (AMD EPYC).", "r²SCAN single point, 2 runs (16 atoms): 14 s (80 k-points, light settings) and 76 s (24 k-points, spin-polarised) on 4 vCPUs (Intel Xeon).", "r²SCAN single point, 8 runs (16 atoms): from 8 s (192 k-points) to 32 s (80 k-points, spin-polarised, light settings) on 16 vCPUs, summing to 2.3 min.", "r²SCAN relaxation (16 atoms, 100 k-points, 6 steps): 29 s on 16 vCPUs (Intel Xeon).", "r²SCAN single point with band energies (16 atoms, 112 k-points, bands at 120 k-points): 27 s on 16 vCPUs (Intel Xeon).", "Together these used 59 vCPU-minutes."]}}